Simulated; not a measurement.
{"formula": "U2SbO2", "space_group": "I4/mmm", "property": "Mössbauer parameters", "of": {"nucleus": "121Sb"}, "method": {"name": "r²SCAN", "program": "dft", "known_error": "In our tests its isomer shifts missed 16 measured ones by 0.5 mm/s on average, and its quadrupole couplings missed 83 measured ones of various elements, three of them Sb's, by 10% in the median."}, "notes": ["The parameters are for atoms at rest. Velocities are for the γ ray of 37.13 keV. The coupling is eQVzz, for the ground level's tabulated quadrupole moment Q of −543 mb (Stone, IAEA, INDC(NDS)-0833, 2021).", "The hyperfine field rests on the calculated magnetic order, leaves out its orbital and dipolar parts, and isn't given as a value. At Sb in Pd₂MnSb it was 15% too large (Phys. Rev. C 13, OSTI 7362589).", "The isomer shift is against InSb, from the density at the nucleus by a straight line that is fitted to the measured shifts of 16 sites. In our tests that line put InSb itself at +0.47 mm/s, and not at zero. How well it ranks similar crystals hasn't been tested.", "Spin–orbit coupling is left out, which can move the gradients at and beside U and Sb. In our tests it moved some heavy elements' by next to nothing, and Bi's in Bi₂Se₃ by over half.", "The gradients are those of the magnetic state, whose order, uneven filling of the orbitals or slight distortion can give a site a gradient or an asymmetry that the structure's symmetry forbids.", "The remaining notes are on the crystal's structure and ground state.", "A partly filled 5f shell has several states in r²SCAN, and a calculation can end in one that is up to 0.1 eV per atom above the lowest, with another gap and another ranking of the magnetic orders. In our tests, r²SCAN's volumes for metals with moments on uranium ran from 4% too small to 7% too large.", "DFT can miss strong correlation in the 5f bands of uranium, so the real states at the Fermi level may be quite different.", "Without a U, r²SCAN can turn an insulating oxide or halide with moments into a metal.", "r²SCAN can give a metal moments that are too large, or that the real one lacks, and can choose the wrong order."], "caution": "The crystal's structure or ground state is in some doubt; see the notes after the results.", "values": {"sites": {"Sb": {"isomer_shift_mm_per_s": 1.28, "quadrupole_coupling_mm_per_s": 0.97, "Vzz_1e21_V_per_m2": -2.2, "asymmetry": 0.79, "Vzz_axis": "along c", "contact_hyperfine_field_T": null}}}, "structure": {"cell": {"a": 3.922, "c": 12.698}, "sites": [["U", "4e", 0, 0, 0.3502], ["Sb", "2a", 0, 0, 0], ["O", "4d", 0, 0.5, 0.25]], "relaxed_in": "r²SCAN", "starting_structure": "a guess, made by putting other elements into another crystal's structure, and relaxing or resizing it with learned potentials"}, "ground_state": {"method": "r²SCAN", "program": "dft", "energy_above_hull_meV_per_atom": 0, "magnetic_order": "ferromagnetic"}, "notes_on_the_results": {"notes": ["At Sb the calculation gives a contact hyperfine field of −8.4 T, counted as positive along the crystal's net spin moment.", "By Löwdin's projections, Sb's valence shell holds 1.48 s and 3.71 p electrons, of which the p orbital along the axis of Vzz holds 1.26 electrons, and the two across it 1.22 each on average. These counts move charge from anions to cations, so they compare only between sites with like neighbours, and to about 0.03 electron. In our tests an imbalance of under 0.2 electron followed the gradient poorly. In a few test crystals an s electron was worth about −19 mm/s of shift, and a p electron +1.", "The remaining notes are on the crystal's structure and ground state.", "The ground state's moments on uranium are the spins alone, without the orbital moments that spin–orbit coupling brings. The real moments on uranium, and their order, may be quite different, and in many such metals they vanish.", "A distortion to a lower symmetry strains the crystal by up to 0.6% and shifts atoms by up to 0.01 Å, which is averaged out in the structure that is given."]}, "run_times": {"this_property": ["r²SCAN single point with electric field gradients, 2 runs (5 atoms, spin-polarised): 59 s (1,944 k-points) and 3.2 min (3,969 k-points) on 16 vCPUs (Intel Xeon).", "r²SCAN single point (5 atoms, 972 k-points, spin-polarised): 3.0 min on 4 vCPUs (Intel Xeon).", "Together these used 79 vCPU-minutes."]}}